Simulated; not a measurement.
{"formula": "Mn5Si3", "space_group": "P-1", "property": "relaxed structure and ground state", "method": {"name": "r²SCAN0", "program": "dft", "in_general": "The crystal is relaxed with density functional theory in a plane-wave PAW code, using r²SCAN0, a hybrid of r²SCAN with a quarter of exact exchange, with spin. DFT starts from a learned potential's guess (PET-MAD or PET-OMat) where that lies near the starting structure, and from the starting structure too where the guess goes far. A few collinear magnetic orders are tried wherever a moment survives, and the relaxation keeps the starting symmetry unless such an order lowers it. All this is at 0 K, for perfectly ordered crystals, without zero-point energy, spin–orbit coupling, a Hubbard U or long-range dispersion forces. Here r²SCAN relaxes each crystal first and searches its magnetic orders. r²SCAN0 then relaxes it again on a coarser k-mesh, and its energy is corrected to the usual mesh by the change that r²SCAN shows between the two. In HSE06, where we tested it, that leaves an error of about 2 meV per atom in an insulator, and up to 20 in a metal. Where both functionals give a crystal no moments and a gap of over 0.15 eV, and r²SCAN shows that the coarser mesh displaces its structure, that is corrected in the same way.", "caveats": ["In a magnetic alloy or element, r²SCAN0 has several states of the d orbitals, and one of lower symmetry may lie below this one. In our tests in HSE06 one did in four of eight such metals, by 0.04 to 0.21 eV per atom. Opposed spins can themselves lower the symmetry and reach such a state, so the difference between the two orders may be off by as much."]}, "notes": ["In a magnetic alloy or element, r²SCAN0 has several states of the d orbitals, and one of lower symmetry may lie below this one. In our tests in HSE06 one did in four of eight such metals, by 0.04 to 0.21 eV per atom. Opposed spins can themselves lower the symmetry and reach such a state, so the difference between the two orders may be off by as much.", "r²SCAN0 began from r²SCAN's result, and ran on a coarser k-mesh. Its energy is corrected to the usual mesh by the change that r²SCAN shows between the two, which in a metal leaves it uncertain by 5 to 20 meV per atom."], "structure": {"cell": {"a": 5.195, "b": 7.278, "c": 7.289, "alpha": 119.09, "beta": 90.38, "gamma": 90.52}, "sites": [["Mn", "2i", 0.0012, 0.3427, 0.1603], ["Mn", "2i", 0.235, 0.2499, 0.7494], ["Mn", "2i", 0.2525, 0.9968, 0.2552], ["Mn", "2i", 0.2526, 0.7644, 0.5033], ["Mn", "2i", 0.4979, 0.6781, 0.8277], ["Si", "2i", 0.2237, 0.9982, 0.9004], ["Si", "2i", 0.243, 0.3983, 0.5003], ["Si", "2i", 0.2866, 0.6013, 0.1011]], "relaxed_in": "r²SCAN0", "starting_structure": "a measured one from the Crystallography Open Database", "before_relaxation": {"space_group": "P6_3/mcm", "cell": {"a": 6.91, "c": 4.814}, "sites": [["Mn", "4d", "1/3", "2/3", 0], ["Mn", "6g", 0.2358, 0, 0.25], ["Si", "6g", 0.5992, 0, 0.25]]}}, "values": {"volume_Å3_per_atom": 15.05, "density_g_per_cm3": 4.95, "formation_energy_eV_per_atom": -0.053, "band_gap_eV": 0.0, "magnetic_order": "antiferromagnetic", "net_spin_moment_μB_per_formula_unit": 0.0, "largest_atomic_spin_moment_μB": 4.16}, "measured": ["Measured at an unlisted temperature, in space group P6_3/mcm: a = 6.910 Å and c = 4.814 Å (Acta Chemica Scandinavica, 1960; COD 9016260). The relaxed volume is 21.0% larger. The relaxed crystal is less symmetric than the measured one: its cell's shape differs by strains of up to 1.7%, and its atoms are displaced by up to 0.18 Å."], "notes_on_the_results": {"notes": ["Relaxed Mn₅Si₃: space group P-1, 16 atoms in the primitive cell, 15.05 Å³ per atom, 4.95 g/cm³", "The crystal began in space group P6_3/mcm with 16 atoms in the primitive cell, and lost some of that symmetry.", "Neighbours: Mn1 and Mn5 have 6 Si at 2.57 to 2.63 Å and 8 Mn (2 at 2.60 to 2.61 and 6 at 2.98 to 3.23 Å). Mn2 and Mn3 have 5 Si at 2.52 to 2.96 Å and 10 Mn at 2.98 to 3.22 Å. Mn4 has 5 Si at 2.55 to 2.88 Å and 10 Mn at 3.00 to 3.23 Å. Si1, Si2 and Si3 have 9 Mn at 2.52 to 2.96 Å and 1 Si at 2.69 to 2.94 Å.", "Formation energy: −0.053 eV per atom, from antiferromagnetic δ-Mn (space group Im-3m, not its usual form) and Si (space group Fd-3m).", "Magnetism: antiferromagnetic, with no net moment. Spins are opposed in half of the Mn1–Mn5 pairs at 2.61 Å and in none of the Mn1–Mn2 pairs at 2.98 Å. The moments within atomic spheres, whose radii are about 0.4 of each atom's shortest bond and so grow with it, are Mn5 ±3.83, Mn1 ±3.85, Mn2 ±4.06, Mn4 ±4.16, Mn3 ±4.11, Si3 ±0.09, Si2 ±0.14, Si1 ±0.10 μB. r²SCAN searched the magnetic orders from 15 collinear starts, and its best with opposed spins was then relaxed in r²SCAN0, as were parallel spins. In r²SCAN0 it lies 43 meV per Mn below them, give or take 32 on these k-meshes. In r²SCAN itself, the best order with opposed spins lies 88 meV per Mn above parallel spins.", "r²SCAN had relaxed the crystal to 12.65 Å³ per atom.", "Band gap (r²SCAN0): none, so it is a metal."]}, "run_times": {"this_calculation": ["r²SCAN single point, 9 runs (16 atoms, spin-polarised): from 8 s (80 k-points) to 66 s (200 k-points, light settings) on 4 vCPUs, summing to 5.7 min.", "r²SCAN single point, 13 runs (spin-polarised): from 5 s (16 atoms, 200 k-points, light settings) to 64 s (32 atoms, 210 k-points) on 16 vCPUs, summing to 4.7 min.", "r²SCAN relaxation, 3 runs (spin-polarised): from 11 s (16 atoms, 288 k-points, 6 steps) to 48 s (32 atoms, 96 k-points, 7 steps) on 16 vCPUs (AMD EPYC), summing to 73 s.", "r²SCAN single point, 2 runs (16 atoms, 200 k-points, spin-polarised, light settings): 83 s to 3.7 min each on 16 vCPUs (Intel Xeon).", "r²SCAN single point, with its SCF unconverged (16 atoms, 200 k-points, spin-polarised, light settings): 5.4 min on 4 vCPUs (AMD EPYC).", "r²SCAN0 single point, 2 runs (16 atoms, 4×4×4 k-mesh, spin-polarised): 2.4 to 7.1 min each on 16 vCPUs.", "r²SCAN0 single point, 2 runs (32 atoms, 32 k-points, spin-polarised): 19 to 47 min each on 32 vCPUs (AMD EPYC).", "r²SCAN0 relaxation (16 atoms, 4×4×4 k-mesh, spin-polarised, 5 steps): 5.9 min on 16 vCPUs (AMD EPYC).", "r²SCAN0 relaxation, 2 runs (32 atoms, spin-polarised): 51 min (18 k-points, 9 steps) and 6.7 h (32 k-points, 19 steps) on 32 vCPUs.", "Together these used 284 vCPU-hours."]}}